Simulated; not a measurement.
{"formula": "K3Mn2I8", "space_group": "R-3m", "property": "Bader charges", "method": {"name": "r²SCAN+U+rVV10 (U = 1.7 eV on Mn), with Bader's analysis of the density", "program": "our DFT code", "known_error": "In our tests on over 100 crystals, our DFT code's and VASP's mean charges of an element differed by 0.01 e in the median, and by about 0.3 e at most, in perchlorates, where our DFT code's match a calculation with all the electrons."}, "notes": ["Sites are numbered by element in the order of the structure's list, and are given only where an element's atoms differ by 0.05 e or more.", "A Bader charge is not an oxidation state: in a salt it's usually smaller, and in an alloy it also counts how the atoms share the space.", "Our own script averages the atoms' charges, and gives any maximum of the density on a bond between two like atoms of a non-metal or metalloid to those atoms.", "Electrons between the atoms, as in an electride, count as an atom's unless the density has a maximum there.", "The values leave out spin–orbit coupling.", "The remaining notes are on the crystal's structure and ground state.", "r²SCAN+U+rVV10 can choose the wrong magnetic order, or give one to a crystal that really has none."], "caution": "The crystal's structure or ground state is in some doubt; see the notes after the results.", "structure": {"cell": {"a": 8.014, "c": 29.829}, "sites": [["K", "3a", 0, 0, 0], ["K", "6c", 0, 0, 0.2006], ["Mn", "6c", 0, 0, 0.401], ["I", "6c", 0, 0, 0.3124], ["I", "18h", 0.1576, 0.8424, 0.1034]], "relaxed_in": "r²SCAN+U+rVV10 (U = 1.7 eV on Mn)", "starting_structure": "a calculated one from the Alexandria database"}, "values": {"mean_charges_e": {"K": 0.87, "Mn": 1.16, "I": -0.62}, "charges_of_unlike_sites_e": {"I1": -0.66, "I2": -0.6}, "mean_basin_volumes_Å3": {"K": 25.3, "Mn": 15.4, "I": 55.4}}, "ground_state": {"method": "r²SCAN+U+rVV10", "program": "our DFT code", "energy_above_hull_meV_per_atom": 111, "magnetic_order": "ferromagnetic", "kind_of_order_is_decided_in_this_method": false}, "notes_on_the_results": {"notes": ["The remaining notes are on the crystal's structure and ground state.", "The magnetic order is undecided, since the lowest states are too close to rank with confidence.", "The Mn ions lie on a symmetry axis and, by a rough count from the net moment, may have their d level partly filled. Uniform strains that split it led to no clearly lower state, but no run started from a Jahn–Teller distortion that alternates from ion to ion. So r²SCAN+U+rVV10 could have missed a gap that needs such a distortion, or an order of the orbitals or charges.", "The crystal comes out as a metal with its U, which suits insulators: a U favours moments, and an order of charges or orbitals that would open a gap can be missed.", "Spin–orbit coupling takes the ground state's density of states at the Fermi level from 0.53 to 0.42 per eV per atom."]}, "run_times": {"this_property": ["Our DFT code, r²SCAN+U+rVV10 single point with Bader charges (13 atoms, 196 k-points, spin-polarised): 85 s on 16 vCPUs (Intel Xeon)."]}}